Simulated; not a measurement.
{"formula": "InRuF6", "space_group": "C2/m", "property": "Mössbauer parameters", "of": {"nucleus": "99Ru"}, "method": {"name": "r²SCAN+rVV10", "program": "dft", "known_error": "In our tests its isomer shifts missed 11 measured ones by 0.06 mm/s on average, of a range of 1.9."}, "notes": ["The parameters are for atoms at rest. Velocities are for the γ ray of 89.4 keV. The coupling is eQVzz, for the excited level's tabulated quadrupole moment Q of +231 mb (Stone, IAEA, INDC(NDS)-0833, 2021).", "The hyperfine field rests on the calculated magnetic order, leaves out its orbital and dipolar parts, which can be as large, and isn't given as a value. In our tests on two oxides, with parallel spins, it was 0.9 and 2.9 times the measured one.", "The isomer shift is against Ru metal, from the density at the nucleus by a straight line that is fitted to the measured shifts of 11 sites. Four of those are complex ions, which we calculated in salts of our own choice. We haven't compared this nucleus's calculated couplings with measured ones.", "Spin–orbit coupling is left out, which can move the gradients at and beside In. In our tests it moved some heavy elements' by next to nothing, and Bi's in Bi₂Se₃ by over half.", "The gradients are those of the magnetic state, whose order, uneven filling of the orbitals or slight distortion can give a site a gradient or an asymmetry that the structure's symmetry forbids.", "The gradient at Ru depends on how its open d shell is filled, which spin–orbit coupling, left out here, can change. In our tests on four salts of Fe with nearly degenerate d orbitals, the splittings were mostly 1.6 to 3 times too large.", "The remaining notes are on the crystal's structure and ground state.", "Without a U, the gap in r²SCAN+rVV10 of a compound with moments on an open d shell can be several times too narrow.", "r²SCAN+rVV10 can choose the wrong magnetic order, or give one to a crystal that really has none."], "caution": "The crystal's structure or ground state is in some doubt; see the notes after the results.", "structure": {"cell": {"a": 5.159, "b": 8.061, "c": 5.157, "beta": 102.66}, "sites": [["In", "2a", 0, 0, 0], ["Ru", "2d", 0, 0.5, 0.5], ["F", "4i", 0.23, 0, 0.717], ["F", "8j", 0.2264, 0.3424, 0.7562]], "relaxed_in": "r²SCAN+rVV10", "starting_structure": "a calculated one from the Alexandria database"}, "values": {"sites": {"Ru": {"isomer_shift_mm_per_s": -0.74, "quadrupole_coupling_mm_per_s": -1.27, "Vzz_1e21_V_per_m2": -16.4, "asymmetry": 0.18, "Vzz_axis": "at 90° to its shortest bond (to F)", "contact_hyperfine_field_T": null}}}, "ground_state": {"method": "r²SCAN+rVV10", "program": "dft", "energy_above_hull_meV_per_atom": 75, "magnetic_order": "antiferromagnetic"}, "notes_on_the_results": {"notes": ["At Ru the calculation gives a contact hyperfine field of size 23.5 T.", "By Löwdin's projections, Ru's d orbitals hold 6.19 electrons, and dxy + dx²−y² − (dxz + dyz)/2 − dz² is −0.38, with z along the axis of Vzz. These counts move charge from anions to cations, so they compare only between sites with like neighbours, and to about 0.03 electron. A positive imbalance makes Vzz more positive, but uneven p orbitals, which aren't counted, often outweigh it.", "The remaining notes are on the crystal's structure and ground state.", "The ground state leaves out spin–orbit coupling, which is strong on Ru, and can change or remove the moments, and with them the order and any gap."]}, "run_times": {"this_property": ["r²SCAN+rVV10 single point with electric field gradients (16 atoms, 224 k-points, spin-polarised): 41 s on 16 vCPUs (Intel Xeon).", "r²SCAN+rVV10 single point (16 atoms, 224 k-points, spin-polarised): 60 s on 16 vCPUs (Intel Xeon).", "Together these used 27 vCPU-minutes."]}}